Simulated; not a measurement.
{"formula": "Ca8MgGa2", "space_group": "Immm", "property": "Bader charges", "method": {"name": "r²SCAN, with Bader's analysis of the density", "program": "our DFT code", "known_error": "In our tests on over 100 crystals, our DFT code's and VASP's mean charges of an element differed by 0.01 e in the median, and by about 0.3 e at most, in perchlorates, where our DFT code's match a calculation with all the electrons."}, "notes": ["Sites are numbered by element in the order of the structure's list, and are given only where an element's atoms differ by 0.05 e or more.", "A Bader charge is not an oxidation state: in a salt it's usually smaller, and in an alloy it also counts how the atoms share the space.", "Our own script averages the atoms' charges, and gives any maximum of the density on a bond between two like atoms of a non-metal or metalloid to those atoms.", "Electrons between the atoms, as in an electride, count as an atom's unless the density has a maximum there."], "caution": "The crystal's structure or ground state is in some doubt; see the notes after the results.", "structure": {"cell": {"a": 5.193, "b": 8.868, "c": 15.487}, "sites": [["Ca", "4g", 0, 0.3177, 0], ["Ca", "4i", 0, 0, 0.1458], ["Ca", "8l", 0, 0.2076, 0.3377], ["Mg", "2b", 0, 0.5, 0.5], ["Ga", "4j", 0.5, 0, 0.3062]], "relaxed_in": "r²SCAN", "starting_structure": "a calculated one from the Alexandria database"}, "values": {"mean_charges_e": {"Ca": 1.09, "Mg": -2.65, "Ga": -3.05}, "charges_of_unlike_sites_e": {"Ca1": 1.02, "Ca2": 0.99, "Ca3": 1.18}, "mean_basin_volumes_Å3": {"Ca": 20.4, "Mg": 67.9, "Ga": 62.7}}, "ground_state": {"method": "r²SCAN", "program": "our DFT code", "energy_above_hull_meV_per_atom": 86, "magnetic_order": "ferromagnetic", "kind_of_order_is_decided_in_this_method": false}, "notes_on_the_results": {"notes": ["The remaining notes are on the crystal's structure and ground state.", "The magnetic order is undecided, since the lowest states are too close to rank with confidence. DFT often gives a metal weak moments that the real one lacks, so this one's may not be real."]}, "run_times": {"this_property": ["Our DFT code, r²SCAN single point with Bader charges (11 atoms, 240 k-points, spin-polarised): 48 s on 16 vCPUs (AMD EPYC)."]}}